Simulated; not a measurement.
{"material": "amorphous SiO₂/largely crystalline HfO₂ with an oxide layer of 75% Ge and 25% Zr", "family": "dipole layers between amorphous silica and largely crystalline hafnia", "design": {"dopant": "Zr", "codopant": "Ge", "share": 75}, "added_cations_1e14_per_cm2": {"Ge": 5.44, "Zr": 1.81}, "method": "Learned potentials made this structure. NEP89 quenched the two films, and PET-MAD relaxed them, and then, with every mass set to 25 u, melted the middle of the stack at 5000 K, held it at 3200 K for 4.5 ps, cooled it to 1400 K in 9 ps and then to 100 K, and relaxed it. r²SCAN at 500 eV (PAW, Γ point, dipole correction) then relaxed it for up to 12 steps, towards 0.12 eV/Å. Atoms tagged 0 stayed where the potentials put them, and those tagged 2 moved as one body. The undoped stacks' and crystalline oxides' values were calculated beforehand in the DFT code, with the same PAW files. A threshold shift is the vacuum step of a blank, which is the same stack with a layer of HfO₂, less this stack's.", "check_against_measurements": "This method missed its check: for six elements, differences between mean shifts were 0.32 V off, where 0.25 was allowed and predicting no change gives 0.44. That supports a large change's direction, and not its size. The other quantities are unchecked. No measured shift was compared for Ge. No measured shift was compared for Zr.", "limits": "There is no silicon channel, gate metal or fixed charge, and the layer was put at the interface by hand. The potentials have no explicit long-range electrostatics. PET-MAD's energies favour large dipoles more than r²SCAN's do, so it probably exaggerates differences between layers. The slab's free faces can set its gap. The melt's height is fixed by an assumed volume for each oxide, which the added thickness mostly repeats.", "note": "This is one small glass. Its step scatters from glass to glass by 0.6 to 1.2 V, depending on the layer, so only the mean of many is a prediction. A state's shares are as the DFT code divides it among the atoms, and another division would give other shares.", "zero_of_the_shifts": "The blank only adds HfO₂ to HfO₂, which should shift nothing, yet its vacuum step lies 0.26 ± 0.05 V from that of the stack with no layer, for an unknown cause. So the zero of these shifts is unsure by about that much, and those from the blank were mostly more negative than the measured ones. This layer's mean shift is negative from the blank and positive from the stack with no layer, so the calculation doesn't show which way it moves a threshold.", "threshold_shift_of_all_cells_V": {"mean": -0.076, "standard_error": 0.07, "cells": 124, "mean_from_the_stack_with_no_layer": 0.179}, "r2SCAN": {"vacuum_step_hafnia_less_silica_eV": -1.127, "slab_gap_eV": 3.511, "highest_filled_state_shares": {"O": 0.95, "Si": 0.0, "Hf": 0.04, "Ge": 0.0, "Zr": 0.0}, "lowest_empty_state_shares": {"O": 0.5, "Si": 0.0, "Hf": 0.33, "Ge": 0.17, "Zr": 0.0}, "threshold_shift_V": -0.296, "largest_force_left_eV_per_angstrom": 0.241, "dopants": {"Ge": {"effective_coordination_number": 4.24, "oxygen_bond_angstrom": 1.781, "share_of_its_oxygens_on_Si": 0.17, "share_of_its_oxygens_on_Hf": 0.75}, "Zr": {"effective_coordination_number": 4.32, "oxygen_bond_angstrom": 2.01, "share_of_its_oxygens_on_Si": 0.44, "share_of_its_oxygens_on_Hf": 0.56}}, "Si_O_Si_bridges": 41, "oxygens_on_one_Si": 13, "O_O_bonds": 0}, "structure_from_the_learned_potentials": {"cell_angstrom": [10.5, 10.5, 29.0], "elements": "O O Si O O O O O O Si Si O Si Si Si O O O Si O O O Si O O O Si Si O O Si O O O Si O Si O O Si O O O O O Si O Si O Si Si O O Si Si Si O O O O O Si O O O O Si Si O O O O Hf Hf O Hf O O Hf O Hf O O Hf Hf O Hf O Hf O O O O O O Hf O O O O O Hf O Hf O O Hf Hf O O Hf O O O O O O O O O Hf O O O O Hf O O Hf Hf Hf O O Hf O Hf Hf O O O O O Hf O O O Ge O O Ge O O O Ge Ge Zr Zr O O O O O O Ge O O Ge O", "tags": "100001000111110101000100000111101001000111011101100111001001000100101010111212121111222121222211111122111121212122212122121122121111222222221122111111111111111111111111", "positions_angstrom": [[5.32, 4.15, 10.107], [2.27, 1.735, 8.309], [4.449, 5.534, 6.111], [8.019, 7.15, 5.119], [8.524, 3.012, 6.343], [8.013, 6.159, 13.0], [5.318, 6.712, 5.37], [0.569, 9.319, 8.559], [6.514, 10.289, 7.609], [2.915, 0.797, 9.45], [1.767, 0.201, 12.294], [5.894, 8.571, 9.68], [9.845, 0.615, 14.459], [4.278, 1.514, 13.653], [6.81, 8.898, 8.426], [2.72, 6.094, 10.476], [5.598, 1.404, 5.746], [8.32, 9.06, 9.024], [6.651, 0.181, 6.011], [6.735, 7.722, 7.316], [9.37, 0.597, 7.762], [5.475, 0.52, 13.852], [8.494, 4.187, 7.456], [1.124, 5.967, 8.234], [9.398, 8.479, 6.81], [2.342, 7.92, 7.088], [1.857, 1.486, 6.721], [9.803, 3.621, 10.114], [4.398, 1.362, 9.747], [0.281, 6.982, 10.558], [8.226, 4.637, 12.45], [7.057, 4.287, 8.156], [4.213, 4.842, 12.309], [2.818, 5.676, 6.017], [5.484, 4.293, 8.501], [2.764, 6.695, 13.193], [4.62, 2.615, 6.244], [8.17, 0.663, 5.574], [8.886, 5.684, 7.04], [5.617, 8.646, 11.274], [1.783, 9.098, 12.035], [4.77, 7.319, 11.602], [1.88, 10.378, 6.489], [4.71, 10.017, 11.45], [9.671, 2.139, 10.754], [1.228, 5.852, 9.868], [4.791, 5.529, 7.706], [3.552, 6.282, 11.855], [6.876, 1.041, 10.853], [1.972, 9.331, 7.722], [1.638, 6.504, 6.768], [8.724, 4.58, 10.89], [0.355, 0.583, 13.098], [5.315, 3.868, 11.694], [9.27, 1.555, 6.439], [6.573, 7.714, 5.697], [9.745, 9.558, 11.077], [0.367, 1.914, 6.162], [4.869, 4.063, 5.511], [4.806, 2.245, 12.084], [4.868, 2.918, 7.845], [9.285, 6.987, 6.157], [3.149, 9.836, 8.714], [6.729, 3.948, 12.415], [9.59, 3.572, 8.484], [6.321, 9.27, 5.224], [5.3, 0.954, 10.993], [9.541, 9.507, 8.066], [2.014, 0.856, 10.812], [3.066, 2.214, 5.924], [0.751, 4.361, 10.296], [0.346, 6.641, 5.766], [8.538, 9.623, 19.779], [6.832, 7.095, 18.48], [1.038, 2.97, 19.457], [3.144, 0.727, 22.344], [9.913, 0.687, 20.256], [8.394, 9.819, 21.865], [5.026, 9.533, 19.696], [6.643, 7.414, 23.879], [6.922, 1.763, 18.515], [4.661, 5.046, 15.593], [5.179, 8.108, 18.146], [4.911, 4.462, 19.855], [10.144, 5.975, 22.355], [3.14, 4.601, 23.829], [8.397, 3.31, 23.452], [6.897, 8.914, 12.218], [4.895, 8.562, 23.449], [6.63, 3.236, 19.999], [1.395, 7.091, 22.063], [4.892, 1.846, 22.058], [4.894, 7.093, 22.061], [3.142, 9.851, 23.812], [8.076, 8.19, 15.07], [3.827, 6.815, 14.876], [6.888, 5.688, 20.077], [8.343, 8.399, 17.893], [6.804, 8.464, 20.034], [2.466, 1.835, 17.289], [10.142, 7.413, 23.878], [3.144, 5.974, 22.355], [3.967, 2.964, 19.214], [3.296, 6.876, 18.333], [8.56, 0.453, 18.003], [3.301, 8.441, 19.738], [6.643, 5.977, 22.352], [0.003, 1.603, 18.545], [10.148, 2.16, 23.872], [9.631, 5.293, 19.83], [8.394, 8.565, 23.45], [5.137, 5.59, 18.157], [8.399, 4.569, 21.872], [1.398, 1.845, 22.053], [1.389, 9.817, 21.865], [8.697, 2.848, 18.924], [6.646, 9.857, 23.821], [3.191, 0.453, 20.14], [4.899, 9.818, 21.866], [10.149, 4.603, 23.83], [0.834, 4.805, 18.74], [3.144, 2.157, 23.879], [1.708, 4.04, 14.876], [6.752, 0.508, 20.144], [4.889, 4.567, 21.873], [4.893, 3.31, 23.454], [7.342, 5.804, 16.892], [6.644, 4.604, 23.823], [10.278, 3.99, 15.177], [6.579, 9.437, 14.22], [1.289, 8.946, 19.791], [3.407, 5.75, 20.199], [8.392, 7.094, 22.061], [10.146, 0.726, 22.346], [6.644, 2.163, 23.875], [1.394, 8.561, 23.45], [6.644, 0.728, 22.347], [3.146, 7.411, 23.881], [10.143, 9.855, 23.82], [8.395, 1.845, 22.059], [4.992, 0.596, 18.283], [2.595, 4.932, 17.624], [1.397, 3.31, 23.451], [1.394, 4.566, 21.87], [9.962, 8.386, 20.22], [1.342, 7.005, 18.844], [8.47, 9.548, 16.542], [4.114, 2.596, 14.767], [6.126, 3.095, 17.142], [9.023, 6.994, 14.194], [0.991, 10.317, 18.433], [5.213, 8.074, 14.548], [8.436, 0.39, 13.605], [0.251, 8.284, 11.71], [8.207, 4.234, 20.026], [2.992, 3.507, 16.183], [8.728, 0.607, 11.589], [9.939, 9.961, 15.627], [10.002, 1.97, 15.273], [9.2, 3.838, 13.43], [2.905, 0.763, 13.283], [9.818, 5.919, 15.255], [6.984, 10.273, 16.041], [3.43, 1.414, 18.692], [10.228, 7.88, 13.297], [0.017, 3.89, 17.203], [5.976, 4.771, 16.743], [2.968, 7.448, 16.434]]}, "structure_after_r2SCAN": {"cell_angstrom": [10.5, 10.5, 29.0], "elements": "O O Si O O O O O O Si Si O Si Si Si O O O Si O O O Si O O O Si Si O O Si O O O Si O Si O O Si O O O O O Si O Si O Si Si O O Si Si Si O O O O O Si O O O O Si Si O O O O Hf Hf O Hf O O Hf O Hf O O Hf Hf O Hf O Hf O O O O O O Hf O O O O O Hf O Hf O O Hf Hf O O Hf O O O O O O O O O Hf O O O O Hf O O Hf Hf Hf O O Hf O Hf Hf O O O O O Hf O O O Ge O O Ge O O O Ge Ge Zr Zr O O O O O O Ge O O Ge O", "tags": "100001000111110101000100000111101001000111011101100111001001000100101010111212121111222121222211111122111121212122212122121122121111222222221122111111111111111111111111", "positions_angstrom": [[5.325, 4.154, 10.094], [2.27, 1.735, 8.309], [4.449, 5.534, 6.111], [8.019, 7.15, 5.119], [8.524, 3.012, 6.343], [8.124, 6.132, 12.949], [5.318, 6.712, 5.37], [0.569, 9.319, 8.559], [6.514, 10.289, 7.609], [2.968, 0.808, 9.424], [1.877, 0.236, 12.25], [5.892, 8.593, 9.677], [9.989, 0.6, 14.346], [4.345, 1.566, 13.651], [6.81, 8.898, 8.426], [2.793, 6.108, 10.387], [5.598, 1.404, 5.746], [8.319, 9.071, 9.026], [6.651, 0.181, 6.011], [6.735, 7.722, 7.316], [9.37, 0.597, 7.762], [5.623, 0.677, 13.868], [8.494, 4.187, 7.456], [1.124, 5.967, 8.234], [9.398, 8.479, 6.81], [2.342, 7.92, 7.088], [1.857, 1.486, 6.721], [9.865, 3.602, 10.101], [4.465, 1.333, 9.705], [0.352, 6.997, 10.525], [8.25, 4.583, 12.453], [7.057, 4.287, 8.156], [4.207, 4.857, 12.267], [2.818, 5.676, 6.017], [5.484, 4.293, 8.501], [2.803, 6.757, 13.086], [4.62, 2.615, 6.244], [8.17, 0.663, 5.574], [8.886, 5.684, 7.04], [5.674, 8.667, 11.28], [1.866, 9.145, 11.952], [4.866, 7.308, 11.594], [1.88, 10.378, 6.489], [4.773, 10.041, 11.476], [9.778, 2.101, 10.694], [1.276, 5.85, 9.852], [4.791, 5.529, 7.706], [3.596, 6.305, 11.777], [6.92, 1.088, 10.833], [1.972, 9.331, 7.722], [1.638, 6.504, 6.768], [8.778, 4.509, 10.911], [0.465, 0.665, 12.994], [5.315, 3.884, 11.676], [9.27, 1.555, 6.439], [6.573, 7.714, 5.697], [9.786, 9.526, 11.072], [0.367, 1.914, 6.162], [4.869, 4.063, 5.511], [4.821, 2.264, 12.051], [4.868, 2.918, 7.845], [9.285, 6.987, 6.157], [3.149, 9.836, 8.714], [6.723, 3.986, 12.39], [9.59, 3.572, 8.484], [6.321, 9.27, 5.224], [5.347, 0.973, 10.976], [9.541, 9.507, 8.066], [2.106, 0.927, 10.796], [3.066, 2.214, 5.924], [0.801, 4.361, 10.283], [0.346, 6.641, 5.766], [8.914, 9.315, 19.402], [7.194, 6.78, 18.129], [1.532, 2.52, 19.239], [3.468, 0.376, 21.926], [10.264, 0.369, 19.886], [8.718, 9.467, 21.447], [5.384, 9.225, 19.275], [6.966, 7.062, 23.461], [7.292, 1.377, 17.908], [5.123, 5.164, 15.165], [5.541, 7.791, 17.743], [5.264, 4.012, 19.413], [10.467, 5.623, 21.937], [3.464, 4.249, 23.411], [8.721, 2.958, 23.034], [6.983, 8.982, 12.173], [5.219, 8.21, 23.032], [6.959, 2.861, 19.492], [1.719, 6.739, 21.645], [5.216, 1.494, 21.641], [5.218, 6.741, 21.643], [3.466, 9.499, 23.394], [8.183, 8.176, 14.896], [4.081, 6.807, 14.637], [7.291, 5.313, 19.672], [8.666, 8.135, 17.555], [7.132, 8.127, 19.678], [2.485, 1.362, 17.009], [10.466, 7.061, 23.46], [3.468, 5.622, 21.938], [4.33, 2.657, 18.458], [3.664, 6.605, 17.989], [9.048, 0.164, 17.675], [3.684, 8.093, 19.44], [6.967, 5.626, 21.934], [0.463, 1.288, 18.15], [10.472, 1.809, 23.454], [10.101, 4.871, 19.548], [8.718, 8.213, 23.032], [5.48, 5.269, 17.841], [8.723, 4.218, 21.454], [1.722, 1.493, 21.635], [1.713, 9.465, 21.447], [9.075, 2.543, 18.446], [6.97, 9.505, 23.404], [3.589, 0.175, 19.75], [5.223, 9.466, 21.448], [10.472, 4.251, 23.412], [1.516, 4.465, 18.921], [3.468, 1.806, 23.461], [1.576, 3.872, 14.549], [7.083, 0.173, 19.622], [5.213, 4.215, 21.455], [5.217, 2.958, 23.036], [7.704, 5.488, 16.568], [6.968, 4.252, 23.406], [10.271, 3.934, 15.188], [6.702, 9.565, 14.16], [1.601, 8.54, 19.456], [3.554, 5.171, 19.778], [8.716, 6.742, 21.643], [10.47, 0.374, 21.928], [6.968, 1.812, 23.457], [1.718, 8.209, 23.032], [6.968, 0.376, 21.929], [3.47, 7.059, 23.463], [10.467, 9.503, 23.402], [8.719, 1.493, 21.641], [5.251, 0.238, 17.788], [2.94, 4.735, 17.315], [1.72, 2.958, 23.033], [1.718, 4.214, 21.452], [10.268, 8.015, 19.887], [1.722, 6.658, 18.614], [8.788, 9.374, 16.292], [4.103, 2.665, 14.742], [6.622, 2.859, 16.633], [9.172, 6.932, 14.114], [1.259, 9.876, 18.105], [5.279, 8.289, 14.396], [8.549, 0.422, 13.527], [0.352, 8.292, 11.68], [8.578, 3.866, 19.593], [2.657, 3.259, 16.074], [8.779, 0.602, 11.512], [10.204, 9.804, 15.311], [10.061, 1.856, 15.321], [9.119, 3.727, 13.483], [3.02, 0.737, 13.268], [9.995, 5.905, 15.196], [7.3, 10.316, 16.02], [3.718, 1.046, 18.236], [10.402, 7.791, 13.246], [0.714, 3.54, 17.036], [6.269, 4.524, 16.312], [3.182, 7.3, 16.218]]}, "run_times": ["melt and quench of 2 cells with the learned potential PET-MAD, 64 runs (168 atoms): 2,061 to 5,232 s each on 4 vCPUs (AMD EPYC, Intel Xeon).", "r²SCAN relaxation, 128 runs (168 atoms): 105 to 713 s each on 16 vCPUs (AMD EPYC, Intel Xeon).", "HSE06 single point, 3 runs (168 atoms): 410 to 518 s each on 16 vCPUs (AMD EPYC)."]}